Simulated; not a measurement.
{"formula": "RbCu2VS4", "space_group": "Ama2", "property": "an insulator's gap by self-consistent GW, with excitons in the screening", "method": {"name": "QSGW with the vertex, starting from the crystal as relaxed in r²SCAN", "program": "VASP 6.6.1; our DFT code", "as_run": ["QSGW with the vertex, by VASP on top of our DFT code's G₀W₀, on the structure that r²SCAN relaxed in our DFT code, without spin–orbit coupling or phonons. Starting from HSE06, the levels and orbitals are iterated in both G and the screening, first plainly and then with the attraction between electrons and holes in the screening."], "in_general": "Quasiparticle self-consistent GW, with a vertex that adds the attraction between electrons and holes to its screening, and so removes most of plain QSGW's excess. A like method missed measured gaps by 0.3 eV on average over 101 crystals (Großmann and colleagues, 2025). Spin–orbit coupling and phonons, which both narrow gaps, are left out. Our DFT code calculates the first step and VASP the further cycles. Our own scripts extrapolate the first step in plane waves and k-points, add the cycles' change, corrected for their coarse mesh, and interpolate onto denser bands.", "caveats": ["The vertex's step is from 6 k-points, with 58 filled bands and 28 empty ones. The numerical error is about ±0.33 eV, its largest part from the vertex's bands and cycles.", "Where copper's filled d levels form the valence top the vertex makes the gap too narrow, by 0.2 eV in our one test and by 0.4 to 0.8 in two published ones."]}, "notes": ["QSGW with the vertex, by VASP on top of our DFT code's G₀W₀, on the structure that r²SCAN relaxed in our DFT code, without spin–orbit coupling or phonons. Starting from HSE06, the levels and orbitals are iterated in both G and the screening, first plainly and then with the attraction between electrons and holes in the screening.", "The attraction between electrons and holes makes the electrons screen more strongly, and that is what narrows the gap.", "Where copper's filled d levels form the valence top the vertex makes the gap too narrow, by 0.2 eV in our one test and by 0.4 to 0.8 in two published ones."], "structure": {"cell": {"a": 7.404, "b": 18.397, "c": 5.391}, "sites": [["Rb", "4b", 0.25, 0.1826, 0], ["Cu", "4a", 0, 0, 0.2629], ["Cu", "4b", 0.25, 0.396, 0.2464], ["V", "4b", 0.25, 0.3934, 0.7468], ["S", "4b", 0.25, 0.2991, 0.5096], ["S", "4b", 0.25, 0.4927, 0.5137], ["S", "8c", 0.0095, 0.3942, 0.9814]], "relaxed_in": "r²SCAN", "starting_structure": "a measured one from the Crystallography Open Database"}, "values": {"band_gap_by_QSGW_with_the_vertex_in_eV": null, "least_direct_gap_by_QSGW_with_the_vertex_in_eV": null}, "notes_on_the_results": {"notes": ["Band gap by QSGW with the vertex: not settled. It is roughly 2.1 eV, but the error is too large to count it.", "Between the two edge states HSE06 gives a gap of 2.18 eV, one step of GW from it gives 2.21, QSGW gives 2.30 and QSGW with the vertex gives 2.08."]}, "run_times": {"this_calculation": ["Our DFT code, G₀W₀@HSE06 quasiparticle energies with their ground state (16 atoms, 6 k-points, 918 bands, 100 eV screening cutoff): 2.6 min on 4 vCPUs (Intel Xeon).", "Our DFT code, G₀W₀@HSE06 quasiparticle energies with their ground state (16 atoms, 15 k-points, 918 bands, 100 eV screening cutoff): 1.9 min on 16 vCPUs (AMD EPYC).", "Our DFT code, G₀W₀@r²SCAN quasiparticle energies with their ground state, 2 runs (16 atoms, 4 k-points): 27 s (918 bands, 100 eV screening cutoff) and 62 s (981 bands, 105 eV screening cutoff) on 4 vCPUs (Intel Xeon).", "Our DFT code, G₀W₀@r²SCAN quasiparticle energies with their ground state (16 atoms, 4 k-points, 1,851 bands, 165 eV screening cutoff): 63 s on 16 vCPUs (Intel Xeon).", "Our DFT code, G₀W₀@r²SCAN quasiparticle energies with their ground state (16 atoms, 4 k-points, 3,579 bands, 260 eV screening cutoff): 2.8 min on 60 vCPUs (AMD EPYC).", "Our DFT code, r²SCAN single point with band energies, 2 runs (16 atoms, 36 k-points): 8 s (bands at 1 k-point) and 17 s (bands at 5 k-points) on 4 vCPUs."]}}